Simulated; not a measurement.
{"formula": "Rb4MgAs2", "space_group": "R-3m", "property": "relaxed structure and formation energy", "method": {"name": "r²SCAN+rVV10", "program": "dft"}, "notes": ["A learned potential took the relaxation's first steps, and DFT finished it. No distortion of lower symmetry was looked for, except any that an order of spins or orbitals brings, so the crystal may be unstable against one.", "The hull is built from a list of measured and predicted phases of these elements, in the same method. Most of those were relaxed by a learned potential and then loosely by DFT, which in a few left the potential's cell as it was.", "A label such as Rb1 counts that element's sites, in the structure's order.", "The formation energy is relative to bcc Rb, hcp Mg and grey As.", "Our list of phases has no other structure of this formula, so none was compared."], "caution": "Some of these results are doubtful; see the notes after them.", "structure": {"cell": {"a": 6.062, "c": 28.176}, "sites": [["Rb", "6c", 0, 0, 0.2094], ["Rb", "6c", 0, 0, 0.394], ["Mg", "3a", 0, 0, 0], ["As", "6c", 0, 0, 0.0871]], "relaxed_in": "r²SCAN+rVV10", "before_relaxation": {"source": "a calculated one from the Alexandria database", "space_group": "R-3m", "cell": {"a": 6.15, "c": 28.716}, "sites": [["Rb", "6c", 0, 0, 0.2089], ["Rb", "6c", 0, 0, 0.3918], ["Mg", "3a", 0, 0, 0], ["As", "6c", 0, 0, 0.0867]]}}, "values": {"formation_energy_eV_per_atom": -0.52, "energy_above_hull_meV_per_atom": 78, "cohesive_energy_eV_per_atom": 2.13, "band_gap_eV": 0.6, "gap_is_direct": false, "least_direct_gap_eV": 0.77, "density_g_per_cm3": 2.87, "volume_Å3_per_atom": 42.7, "magnetic_order": "none", "dimensions_of_bonding": 3, "is_polar": false, "nearest_neighbours_Å": {"Mg–As": 2.46, "Rb–As": 3.44}, "neighbours": {"Rb1": "4 As (1 at 3.44 and 3 at 3.65 Å) [RbAs₄ tetrahedron]", "Rb2": "3 As at 3.58 Å [RbAs₃, with angles of 116°]", "Mg": "2 As at 2.46 Å (180° apart)", "As": "1 Mg at 2.46 Å and 7 Rb (1 at 3.44, 3 at 3.58 and 3 at 3.65 Å) [AsMgRb₇ cube]"}, "shortest_distances_of_other_pairs_Å": {"Rb–Mg": 3.89, "Rb–Rb": 3.93}, "lowest_mixture_of_other_formulas": [{"formula": "Rb3As", "space_group": "P6_3cm", "share_of_atoms": 0.571, "formation_energy_eV_per_atom": -0.42, "structure_is_by_analogy": true}, {"formula": "RbMgAs", "space_group": "P4/nmm", "share_of_atoms": 0.429, "formation_energy_eV_per_atom": -0.837, "structure_is_by_analogy": true}], "energy_above_that_mixture_meV_per_atom": 78}, "notes_on_the_results": {"notes": ["With a gap as narrow as this crystal's, r²SCAN+rVV10 can put the wrong valley lowest, as it does in Ge.", "No moments survive from a start with parallel spins.", "The band gap is indirect, from the zone-boundary point k = (0.5, 0, 0.5) to Γ. The least direct gap lies at Γ. Here k is in the reciprocal axes of the conventional cell.", "At its size, the gap in r²SCAN+rVV10 is typically 20 to 40% too narrow, by our tests, and can be under half the real one."], "on_the_method": {"known_error": "On compounds with a large volume per atom in our tests, it missed measured formation enthalpies by 0.06 eV per atom and volumes by 1.7% on average. Its competing phases and elements may have used any of our builds. Put on one zero, their energies agreed within 0.13 meV per atom in nine of ten, but about one magnetic run in fifty ended in another state."}}, "run_times": {"relaxation_and_ground_state": ["The learned potential PET-MAD, first guess at the structure, which DFT may not use (7 atoms): 7 s on 4 vCPUs (AMD EPYC).", "r²SCAN+rVV10 single point (7 atoms, 32 k-points, spin-polarised): 15 s on 4 vCPUs (Intel Xeon).", "r²SCAN+rVV10 relaxation (7 atoms, 64 k-points, 6 steps): 18 s on 4 vCPUs (Intel Xeon).", "r²SCAN+rVV10 relaxation (7 atoms, 196 k-points, 2 steps): 6 s on 16 vCPUs (Intel Xeon).", "r²SCAN+rVV10 single point with band energies, 2 runs (7 atoms, 108 k-points): 14 s (bands at 16 k-points) and 22 s (bands at 49 k-points) on 4 vCPUs (Intel Xeon).", "Together these used 6.7 vCPU-minutes."]}}